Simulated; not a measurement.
{"formula": "LaMg2MnN4", "space_group": "Pmn2_1", "property": "effective masses", "method": {"name": "r²SCAN without spin–orbit coupling or phonons, as the bare bands' conductivity masses, averaged over each edge's carriers at 300 K", "program": "The DFT code and BoltzTraP2 26.3.1", "known_error": "We have no test on magnets, whose masses depend strongly on the functional."}, "notes": ["A carrier's mass is the harmonic mean over directions.", "The distance to the next band is the least at one k-point, among the states within 0.1 eV of the edge.", "A density-of-states mass is that of one band with both spins which would hold as many carriers.", "The moments are held in their order, which a real crystal may have lost at 300 K. Another order, even of nearly the same energy, can halve or double a heavy mass.", "Coordinates of k are in the reciprocal axes of the conventional cell.", "The remaining notes are on the crystal's structure and ground state.", "r²SCAN can choose the wrong magnetic order, or give one to a crystal that really has none."], "caution": "Some of these results are doubtful; see the notes after them.", "values": {"electron_mass_mₑ": 2.1, "electron_masses_by_direction_mₑ": {"along c": 1.9, "along a": 1.9, "along b": 2.8}, "electron_density_of_states_mass_mₑ": 1.9, "effective_density_of_conduction_states_at_300_K_per_cm3": 6.5e+19, "conduction_bottom_at": "near k = (0, 0.28, 0)", "distance_to_the_next_conduction_band_of_its_spin_eV": 0.26, "distance_to_the_conduction_bottom_of_the_other_spin_eV": 0.59, "hole_mass_mₑ": 2.8, "hole_masses_by_direction_mₑ": {"along b": 1.9, "along c": 3.5, "along a": 4.2}, "hole_density_of_states_mass_mₑ": 5.6, "effective_density_of_valence_states_at_300_K_per_cm3": 3.3e+20, "valence_top_at": "near k = (0.5, 0.13, 0.19)", "distance_to_the_next_valence_band_of_its_spin_eV": 0.0, "distance_to_the_valence_top_of_the_other_spin_eV": 0.99}, "structure": {"cell": {"a": 7.055, "b": 5.747, "c": 5.432}, "sites": [["La", "2a", 0, 0.1443, 0], ["Mg", "4b", 0.2438, 0.3415, 0.4888], ["Mn", "2a", 0, 0.8069, 0.482], ["N", "2a", 0, 0.1206, 0.5231], ["N", "2a", 0, 0.7577, 0.1583], ["N", "4b", 0.2037, 0.6779, 0.6128]], "relaxed_in": "r²SCAN", "starting_structure": "a calculated one from the Alexandria database"}, "ground_state": {"method": "r²SCAN", "program": "dft", "energy_above_hull_meV_per_atom": 82, "magnetic_order": "ferromagnetic", "kind_of_order_is_decided_in_this_method": false}, "notes_on_the_results": {"notes": ["The gap of these bands, 0.94 eV, is well under HSE06's, 2.06, but HSE06 can overstate the gaps of such compounds, so either may be the nearer.", "The remaining notes are on the crystal's structure and ground state.", "The magnetic order is undecided, since the lowest states are too close to rank with confidence.", "The gap depends on the order: in r²SCAN and on the same k-points, another state, with opposed spins and no net moment, has a gap that is 0.18 eV wider.", "Without a U, the gap in r²SCAN of a compound with moments on an open d shell can be several times too narrow."]}, "run_times": {"this_property": ["r²SCAN single point with band energies, 7 runs (16 atoms, 192 k-points, spin-polarised): from 16 s (bands at 2 k-points) to 61 s (bands at 320 k-points) on 16 vCPUs (AMD EPYC), summing to 4.4 min.", "BoltzTraP2, band interpolation and Boltzmann transport (16 atoms, 7 bands, 679 irreducible k-points): 26 s on 4 vCPUs (AMD EPYC).", "Together these used 73 vCPU-minutes."]}}